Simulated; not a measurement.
{"film": "amorphous In–Ga–Zn oxide (In:Ga:Zn = 1:4:1)", "defect": "an added H₂ molecule", "series": "H₂ molecules in amorphous In–Ga–Zn oxide (In:Ga:Zn = 1:4:1), from site to site", "method": "Plane-wave PAW DFT in our DFT code, at the one k-point (¼, ¼, ¼) and at the film's own fixed lattice. r²SCAN found the structures, with the middle of a smooth cutoff at 330 eV in the searches and then at 540 eV. HSE06, DD-PBE0 and HISS are single points at those structures, at 510 eV. DD-PBE0 has 1/ε∞ = 0.294 of exact exchange, by the film's calculated ε∞, and HISS is a double range-separated hybrid. An even number of electrons was relaxed without spin, and then tested for a lower magnetic state in r²SCAN, but in the hybrids only at saddles with a narrow gap. \"HSE06, relaxed\" is no single point, but has each structure converged again in HSE06. At each charge DFT relaxed starting structures about the site, and for a full shell that stayed there a learned potential proposed more. The lowest form at the site was taken, which needn't be the lowest in the cell. Where hops were searched, it then settled, step by step, into any lower minimum that it reaches with its electrons kept, either over less than 0.2 eV or, if that minimum is no hop away, by a way no higher than its lowest hop. Values are for the settled form unless they say otherwise. Only intact H₂ was searched, and a split pair may lie lower. Its turning is treated as a harmonic vibration, which is crude in a wide void. A formation energy has the Fermi level at the conduction edge, counts O from ½O₂ and H from ½H₂ at rest, and has Kumagai and Oba's correction for a charge's images. A level (q/q′) is the Fermi level at which those charges tie. Levels are counted from the same method's conduction edge in the perfect cell, with its atoms at rest, so a negative one is in the gap and a positive one in the band. That edge is at Γ, from a 2×2×2 mesh. Electrons that spread over more than a quarter of the atoms are the band's, and give no value. Atoms' shares and charges, lengths and harmonic wavenumbers are r²SCAN's. A free energy adds the ideal gas and three modes for each atom that comes or goes, and no other change in the film's vibrations or edges. To see whether the glass itself had relaxed, each full shell's form was undone, with any missing O put back in the best of up to 25 holes. A form one hop away wasn't, and may include such a gain. It's the end of one of the lowest few hops, and others may end lower. In, Ga and Zn count as bonded to O within 2.65, 2.35 and 2.5 Å, and to H within 2.45, 2.2 and 2.25. A bond to O is broken or made if it passes that by 0.15 Å on both sides. Coordinates are in Å from the O, the vacant site, the H or the middle of two H.", "film's_making": "The film is modelled by 8 cubic, periodic and stoichiometric cells of 174 atoms, with no surface and no hydrogen of their own. A learned potential cooled each from a melt, at 10 K/ps from 1,900 to 700 K, at no pressure. r²SCAN relaxed the cells to zero pressure, though a cube keeps a shear stress of about 1 GPa, and aged them: it put a vacancy (neutral, and +2) or a proton at each O, or a hydride beside each metal atom, relaxed, undid that and relaxed again, and kept any form that was over 0.04 eV lower with no O–O or metal–metal bond. A wider search can still find lower ones. A sputtered or ALD film isn't made so, and its structure may differ.", "known_errors": "At 34 sites r²SCAN's search was repeated with twice the effort and another seed. Of their 60 forms, 49 kept their energy within 0.05 eV. Seven came out lower, by up to 0.4 eV (about 30% of r²SCAN's gap), and four higher, by up to 0.75. Forms in five compositions were relaxed again in cells eight times as large, in r²SCAN at the lower cutoff and with no new search. Some bare vacancies then gave their electrons to the band, and fell by 0.4 to 1.5 eV (30% of r²SCAN's gap or more), so the small cell can hold forms that a film wouldn't. They were all three neutral ones whose filled level lay within 0.3 eV of the conduction edge, three of 13 from there to 0.7, and seven of nine at +1 within 0.6, but none of 13 deeper forms. With electrons kept at the defect, 39 levels moved by 0.05 eV (root mean square; 4% of that gap), and 81 formation energies by 0.06, but 20 others, in which more than five atoms move over 0.5 Å, by 0.18 (15%). At the same structures, 16 r²SCAN levels differed in VASP by 0.04 eV, and 40 formation energies by 0.07 (root mean squares; 3 and 5% of the gap). From each method's conduction edge, 29 levels lay on average 0.57 eV higher in r²SCAN than in the RPA with G₀W₀'s edge, and 0.40 higher in HSE06 (19 and 14% of G₀W₀'s gap). DD-PBE0's and HISS's differed from the RPA's by 2 and 5% of it (root mean squares), though their gaps are 17% wider.", "lab_check": "We found no measured energy of H₂ in such a film, so that is unchecked. In crystalline ZnO, r²SCAN's harmonic H–H stretch was 1.4% under the one that measured lines imply.", "cell": {"atoms": "In12 Ga48 Zn12 O102", "side_Å": 12.89, "film's_density_g/cm³": 5.53}, "site": "cell 7, site 104, an O that was chosen beside its cell's widest void", "cell's_gap_eV": {"r²SCAN": 1.79, "HSE06": 2.99, "DD-PBE0": 4.14, "HISS": 3.94, "HSE06, relaxed": 3.04}, "charges": [{"charge": "0", "starting_structures": "33, of which 10 went to another place or bonding", "hydrogen_is": "H₂", "hydrogen": [{"nearest_O_Å": 2.281, "other_H_Å": 0.744, "Bader_charge_e": 0.02}, {"nearest_O_Å": 2.321, "other_H_Å": 0.744, "Bader_charge_e": -0.03}], "from_the_chosen_site_Å": 2.73, "film's_change": {"furthest_move": "O by 0.62 Å", "move_over_0.5_Å": "1 O", "bonds_broken": "1 In–O"}, "atoms_within_3.5_Å_xyz": "H 0.04 -0.33 0.16; H -0.04 0.33 -0.16; O -1.62 -1.90 0.29; Ga -2.32 -0.61 -0.80; O -0.08 2.27 1.11; O 2.46 0.73 0.82; O -1.40 -0.14 -2.31; O 1.51 -0.77 -2.18; O 1.17 -2.47 0.45; Ga 1.32 1.50 2.00; In 2.65 0.85 -1.23; O -3.05 0.71 0.26; Ga 2.15 -2.13 -1.09; In -2.02 1.96 1.66; Zn 0.41 3.17 -0.71; O 0.99 0.11 3.18; O -1.36 2.64 -1.61; Ga -0.49 -3.36 -0.04; Ga -0.52 -1.59 -3.06", "H's_wavenumbers_cm⁻¹": [4349, 663, 566, 411, 336, 269], "formation_energy_eV": {"r²SCAN": 0.29, "HSE06": 0.39, "DD-PBE0": 0.36, "HISS": 0.3, "HSE06, relaxed": 0.38}, "to_add_for_a_free_energy_eV": {"for its H, against 0.05 bar of H₂": {"100 °C": 0.61, "250 °C": 0.82, "400 °C": 1.02}}}], "note_on_the_runs": "A run of rough relaxations has up to four, with the time of all and the steps of the longest.", "run_times": ["rough r²SCAN relaxations of a search, in our DFT code, 10 runs (174 to 176 atoms): 45 to 441 s each on 8 vCPUs (AMD EPYC).", "relaxations with a learned potential, and not DFT (176 atoms): 6 s on one shared H100.", "rough r²SCAN relaxations of a search, in our DFT code (174 atoms): 113 s on 4 vCPUs (AMD EPYC).", "r²SCAN relaxation and single point, in our DFT code, 2 runs (174 to 176 atoms): 165 to 321 s each on 8 vCPUs (AMD EPYC, Intel Xeon).", "single points in HSE06, DD-PBE0, HISS, with the search for lower states, in our DFT code (176 atoms): 44 s on one H100.", "HSE06 relaxation and single point, in our DFT code (176 atoms): 35 s on one H100.", "r²SCAN force constants by finite differences, in our DFT code (176 atoms): 721 s on 8 vCPUs (Intel Xeon).", "the molecule H₂ in each method, in our DFT code (2 atoms): 68 s on one H200.", "rough r²SCAN relaxations of a search, in our DFT code (174 atoms): 8 s on one H200.", "r²SCAN relaxation and single point, in our DFT code (174 atoms): 13 s on one H200.", "single points in HSE06, DD-PBE0, HISS, with the search for lower states, in our DFT code (174 atoms): 37 s on one H200.", "HSE06 relaxation and single point, in our DFT code (174 atoms): 23 s on one H200.", "single points in r²SCAN, HSE06, DD-PBE0, HISS, with the search for lower states, in our DFT code (174 atoms): 114 s on one H200.", "single points in HSE06, with the search for lower states, in our DFT code (174 atoms): 35 s on one H200."]}